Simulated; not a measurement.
{"formula": "Y2P4O13", "space_group": "C222_1", "property": "phonon spectrum", "method": {"name": "harmonic phonons by finite displacements in r²SCAN", "program": "The DFT code for the forces and phonopy 4.13 for the dynamical matrices, with our own scripts for the force constants, their interpolation and the sums", "known_error": "In our tests of r²SCAN on insulators without moments, the highest optical frequency at Γ, without any longitudinal shift, was typically 1.3% from the measured one (91 crystals) and the entropy at 298 K 1.2% (62), with nine in ten within about 6 and 4%, but one soft polar mode was 30% too low. Those tests had phonopy's usual interpolation, and not this one, which hasn't been tested against measurement. It's least sure for the softest sound waves, which it can make too stiff or too soft, and so for the displacements, above all in layers, chains or molecules."}, "notes": ["The force constants are from frozen waves at 6 distinct wavevectors, on a superlattice that is at least 14 Å across.", "The LO–TO splitting is from Born charges and ε∞ found by perturbation theory with r²SCAN.", "The optical frequencies at Γ are without the shift of the longitudinal modes.", "The sums over the modes are given whether or not the crystal survives to each temperature, and leave out anharmonicity and thermal expansion.", "An instability between the calculated wavevectors could be missed, as could a weak one to a uniform strain.", "The Debye temperature is that of a Debye spectrum with the same mean frequency, and can lie far from the usual one, which rests on the sound waves.", "Wavevectors q are in the reciprocal axes of the conventional cell. After ≡ comes the shortest equivalent one.", "The remaining notes are on the crystal's structure and ground state.", "The gap in r²SCAN is typically 20 to 30% too narrow, by our tests."], "caution": "The crystal's structure or ground state is in some doubt; see the notes after the results.", "values": {"has_imaginary_modes": false, "highest_frequency_cm-1": 1345, "optical_frequencies_at_gamma_cm-1": [62, 67, 89, 90, 98, 101, 104, 106, 113, 118, 119, 120, 122, 124, 130, 133, 147, 156, 158, 164, 165, 173, 174, 187, 197, 200, 201, 210, 216, 220, 224, 241, 242, 243, 247, 255, 256, 259, 262, 290, 290, 291, 296, 312, 315, 334, 334, 351, 352, 357, 370, 385, 396, 408, 411, 415, 422, 455, 456, 463, 470, 484, 485, 492, 495, 502, 517, 518, 527, 541, 546, 559, 560, 563, 564, 625, 628, 631, 632, 684, 686, 742, 755, 791, 803, 939, 944, 984, 984, 1021, 1021, 1042, 1043, 1045, 1048, 1078, 1080, 1100, 1124, 1140, 1150, 1166, 1166, 1173, 1177, 1182, 1210, 1230, 1240, 1261, 1310], "highest_longitudinal_frequency_at_gamma_cm-1": 1345, "frequencies_at_zone_boundary_cm-1": {"q = (1, 0, 0) ≡ (0, 1, 0)": [33, 46, 48, 57, 72, 73, 78, 84, 93, 97, 102, 105, 111, 116, 124, 127, 129, 132, 141, 150, 152, 168, 169, 174, 176, 179, 188, 194, 201, 205, 207, 219, 222, 237, 238, 245, 245, 247, 248, 250, 258, 262, 289, 293, 294, 306, 308, 322, 330, 341, 347, 348, 369, 370, 391, 395, 404, 410, 418, 429, 453, 460, 462, 473, 481, 485, 494, 504, 512, 516, 517, 524, 540, 550, 556, 564, 564, 567, 626, 631, 631, 632, 685, 688, 743, 754, 796, 802, 939, 943, 989, 1007, 1018, 1024, 1042, 1044, 1044, 1047, 1079, 1082, 1103, 1117, 1138, 1142, 1165, 1170, 1171, 1178, 1193, 1228, 1230, 1256, 1287, 1345], "q = (1/2, 1/2, 0)": [49, 54, 71, 76, 87, 89, 89, 93, 101, 108, 108, 112, 113, 119, 124, 134, 139, 140, 141, 149, 160, 162, 169, 170, 173, 178, 187, 193, 196, 198, 223, 224, 225, 228, 235, 238, 245, 247, 253, 258, 272, 272, 291, 292, 299, 299, 317, 325, 334, 337, 340, 348, 356, 367, 392, 394, 405, 407, 416, 421, 460, 463, 466, 471, 494, 495, 501, 503, 508, 512, 524, 524, 535, 539, 557, 559, 573, 583, 625, 628, 630, 631, 686, 690, 749, 764, 781, 788, 944, 945, 976, 976, 1030, 1038, 1039, 1042, 1065, 1071, 1074, 1092, 1104, 1136, 1149, 1160, 1167, 1168, 1176, 1183, 1205, 1218, 1235, 1238, 1282, 1282], "q = (0, 0, 1/2)": [55, 55, 65, 65, 85, 85, 94, 94, 99, 99, 111, 111, 128, 128, 130, 130, 135, 135, 144, 144, 157, 157, 172, 172, 184, 184, 185, 185, 197, 197, 201, 201, 226, 226, 242, 242, 247, 247, 259, 259, 263, 263, 285, 285, 289, 289, 322, 322, 334, 334, 351, 351, 362, 362, 393, 393, 409, 409, 413, 413, 459, 459, 467, 467, 495, 495, 501, 501, 516, 516, 523, 523, 533, 533, 564, 564, 580, 580, 621, 621, 635, 635, 689, 689, 750, 750, 798, 798, 958, 958, 981, 981, 1028, 1028, 1037, 1037, 1048, 1048, 1081, 1081, 1122, 1122, 1147, 1147, 1163, 1163, 1178, 1178, 1210, 1210, 1235, 1235, 1304, 1304], "q = (1, 0, 1/2) ≡ (0, 1, 1/2)": [59, 59, 69, 69, 80, 80, 90, 90, 92, 92, 111, 111, 123, 123, 133, 133, 141, 141, 153, 153, 157, 157, 166, 166, 184, 184, 194, 194, 195, 195, 205, 205, 213, 213, 237, 237, 246, 246, 254, 254, 263, 263, 289, 289, 294, 294, 325, 325, 336, 336, 350, 350, 370, 370, 387, 387, 406, 406, 415, 415, 458, 458, 470, 470, 492, 492, 494, 494, 515, 515, 521, 521, 532, 532, 567, 567, 577, 577, 622, 622, 635, 635, 689, 689, 753, 753, 797, 797, 952, 952, 985, 985, 1027, 1027, 1036, 1036, 1048, 1048, 1080, 1080, 1113, 1113, 1141, 1141, 1168, 1168, 1173, 1173, 1219, 1219, 1232, 1232, 1313, 1313], "q = (1/2, 1/2, 1/2)": [59, 59, 78, 78, 90, 90, 99, 99, 111, 111, 115, 115, 126, 126, 137, 137, 143, 143, 150, 150, 157, 157, 165, 165, 178, 178, 190, 190, 203, 203, 212, 212, 221, 221, 234, 234, 250, 250, 257, 257, 267, 267, 293, 293, 298, 298, 325, 325, 331, 331, 348, 348, 355, 355, 393, 393, 406, 406, 411, 411, 459, 459, 468, 468, 493, 493, 502, 502, 510, 510, 534, 534, 541, 541, 563, 563, 580, 580, 622, 622, 627, 627, 692, 692, 758, 758, 785, 785, 943, 943, 974, 974, 1034, 1034, 1040, 1040, 1061, 1061, 1083, 1083, 1121, 1121, 1153, 1153, 1170, 1170, 1183, 1183, 1214, 1214, 1234, 1234, 1284, 1284]}, "dispersion_cm-1": {"(ζ, 0, 0)": {"ζ = 0": [0, 0, 0, 62, 67, 89, 90, 98, 101, 104, 108, 113, 118, 119, 120, 125, 126, "…", 1210, 1230, 1240, 1261, 1310], "ζ = 1/2*": [40, 58, 60, 80, 86, 87, 90, 96, 99, 104, 107, 114, 116, 122, 122, "…", 1216, 1234, 1243, 1278, 1285], "ζ = 1": [33, 46, 48, 57, 72, 73, 78, 84, 93, 97, 102, 105, 111, 116, 124, "…", 1228, 1230, 1256, 1287, 1345]}, "(0, ζ, 0)": {"ζ = 0": [0, 0, 0, 62, 67, 89, 90, 98, 101, 104, 106, 113, 118, 119, 120, 122, 125, "…", 1230, 1240, 1261, 1278, 1345], "ζ = 1/2*": [21, 28, 56, 56, 64, 83, 86, 95, 96, 99, 107, 109, 115, 116, 120, "…", 1230, 1233, 1258, 1283, 1345], "ζ = 1": [33, 46, 48, 57, 72, 73, 78, 84, 93, 97, 102, 105, 111, 116, 124, "…", 1228, 1230, 1256, 1287, 1345]}, "(0, 0, ζ)": {"ζ = 0": [0, 0, 0, 62, 67, 89, 90, 98, 101, 105, 106, 113, 118, 119, 120, 122, 125, "…", 1210, 1230, 1240, 1298, 1310], "ζ = 1/4*": [29, 35, 59, 70, 87, 89, 89, 90, 96, 102, 102, 110, 122, 122, 124, 127, "…", 1210, 1232, 1238, 1300, 1308], "ζ = 1/2": [55, 55, 65, 65, 85, 85, 94, 94, 99, 99, 111, 111, 128, 128, 130, 130, 135, 135, 144, 144, 157, 157, 172, 172, 184, 184, 185, 185, 197, 197, "…", 1163, 1163, 1178, 1178, 1210, 1210, 1235, 1235, 1304, 1304]}}, "density_of_states": {"bin_width_cm-1": 100, "percent_of_modes": [8, 18, 14, 9, 9, 10, 5, 3, 0, 3, 7, 7, 4, 1]}, "mean_frequency_cm-1": 512, "mean_frequency_by_element_cm-1": {"Y": 189, "P": 651, "O": 519}, "debye_temperature_of_the_mean_frequency_K": 982, "widest_gap_cm-1": 136, "branch_groups": [{"branches": 54, "range_cm-1": [0, 371], "kinetic_energy_percent": {"O": 66, "Y": 21, "P": 12}}, {"branches": 6, "range_cm-1": [385, 429], "kinetic_energy_percent": {"O": 87, "P": 11}}, {"branches": 4, "range_cm-1": [453, 473], "kinetic_energy_percent": {"O": 88, "P": 12}}, {"branches": 14, "range_cm-1": [481, 583], "kinetic_energy_percent": {"O": 68, "P": 31}}, {"branches": 4, "range_cm-1": [621, 641], "kinetic_energy_percent": {"O": 73, "P": 26}}, {"branches": 2, "range_cm-1": [684, 692], "kinetic_energy_percent": {"P": 57, "O": 42}}, {"branches": 2, "range_cm-1": [742, 764], "kinetic_energy_percent": {"O": 50, "P": 50}}, {"branches": 2, "range_cm-1": [780, 803], "kinetic_energy_percent": {"P": 59, "O": 41}}, {"branches": 4, "range_cm-1": [939, 1011], "kinetic_energy_percent": {"O": 79, "P": 21}}, {"branches": 8, "range_cm-1": [1018, 1092], "kinetic_energy_percent": {"O": 76, "P": 24}}, {"branches": 14, "range_cm-1": [1100, 1345], "kinetic_energy_percent": {"O": 66, "P": 34}}], "zero_point_energy_meV_per_atom": 95.2, "vibrational_free_energy_meV_per_atom": {"50 K": 95, "100 K": 94, "200 K": 85, "298 K": 71, "600 K": -3, "1000 K": -152}, "vibrational_entropy_J_per_K_mol_atoms": {"50 K": 1.2, "100 K": 4.4, "200 K": 11.0, "298 K": 16.7, "600 K": 29.8, "1000 K": 41.3}, "isochoric_heat_capacity_J_per_K_mol_atoms": {"50 K": 2.7, "100 K": 6.8, "200 K": 12.4, "298 K": 15.9, "600 K": 21.2, "1000 K": 23.4}, "isochoric_specific_heat_at_298_K_J_per_g_K": 0.594, "mean_on_site_force_constant_N_per_m": {"Y": 240, "P": 1046, "O": 381}, "rms_displacement_along_one_axis_at_298_K_Å": {"Y": 0.075, "P": 0.077, "O": 0.111}, "rms_displacement_along_one_axis_at_0_K_Å": {"Y": 0.036, "P": 0.041, "O": 0.062}, "rms_displacement_by_axis_at_298_K_Å": {"Y": {"a": 0.074, "b": 0.079, "c": 0.073}, "P": {"a": 0.079, "b": 0.081, "c": 0.071}, "O": {"a": 0.117, "b": 0.112, "c": 0.106}}}, "structure": {"cell": {"a": 7.041, "b": 17.35, "c": 8.588}, "sites": [["Y", "8c", 0.2502, 0.1465, 0.1467], ["P", "8c", 0.2138, 0.4359, 0.2737], ["P", "8c", 0.2407, 0.1594, 0.5008], ["O", "4b", 0, 0.4109, 0.25], ["O", "8c", 0.0789, 0.3518, 0.9032], ["O", "8c", 0.0787, 0.1574, 0.3828], ["O", "8c", 0.2044, 0.0837, 0.6062], ["O", "8c", 0.2092, 0.1162, 0.8962], ["O", "8c", 0.2336, 0.4797, 0.7017], ["O", "8c", 0.244, 0.2278, 0.6067]], "relaxed_in": "r²SCAN", "starting_structure": "a calculated one from the Materials Project"}, "ground_state": {"method": "r²SCAN", "program": "dft", "energy_above_hull_meV_per_atom": 7, "magnetic_order": "none"}, "notes_on_the_results": {"notes": ["For the interpolation, each force constant, apart from the dipoles' part, which is summed by Ewald's method, is shared among its pair's periodic images, with weights that fall as the seventh power of their distance, and the shares are then adjusted to meet Born and Huang's conditions of rotational invariance and zero stress. That leaves the modes at the superlattice's own wavevectors as they were calculated.", "The zone's boundary is listed only where a wave doubles the cell. The softest mode there has 40% of its kinetic energy on Y, 38% on O and 21% on P, and moves the atoms mostly along a.", "The dispersion's lines are in the reciprocal axes of the conventional cell, and run from Γ up to the wave that doubles the primitive cell. A point with * is interpolated, which is least sure for the lowest branches, and can make a real mode imaginary, or an imaginary one real. At ζ = 0 the longitudinal modes have their shift for that direction. Only the lowest and the highest modes are listed, and … stands for the rest.", "The remaining notes are on the crystal's structure and ground state.", "Learned potentials relaxed some other structures of this formula and put them higher, and DFT didn't calculate them, so one may still be lower."]}, "run_times": {"this_property": ["r²SCAN single point (38 atoms, 32 k-points): 50 s on 4 vCPUs (AMD EPYC).", "r²SCAN single point, 260 runs: from 13 s (38 atoms, 32 k-points) to 77 s (76 atoms, 16 k-points) on 16 vCPUs, summing to 2.2 h.", "r²SCAN DFPT permittivity and Born charges with their ground state (38 atoms, 24 k-points, further k-points of its own for the field's response): 34 s on 16 vCPUs (AMD EPYC).", "phonopy, phonon spectrum and thermal properties from given force constants (38 atoms): 29 s on 4 vCPUs (Intel Xeon).", "phonopy, phonon spectrum and thermal properties from given force constants (38 atoms): 2.1 min on 1 vCPU (Intel Xeon).", "phonopy, phonon density of states from given force constants (38 atoms): 33 s on 1 vCPU (Intel Xeon).", "phonopy, phonon dispersion from given force constants (38 atoms): 3 s on 1 vCPU (Intel Xeon).", "Together these used 36 vCPU-hours."]}}